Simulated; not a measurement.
{"formula": "KNaSi2O5", "space_group": "P2_1/c", "property": "lattice thermal conductivity", "of": {"temperature_K": 300}, "method": {"name": "the phonons' Boltzmann equation with three-phonon, four-phonon and isotope scattering, and wave-like tunnelling between branches, on forces from r²SCAN", "program": "The DFT code, phono3py 4.13 and FourPhonon 1.3, with our own scripts for the force constants", "known_error": "In our test of r²SCAN near 300 K on 44 crystals that are bonded in three dimensions, it lay typically 13% above single crystals' measured values and 50% above polycrystals', and one in ten was off by a factor of 2."}, "notes": ["The conductivity is a mean over directions, for the perfect lattice as it is at 0 K, whether or not that survives to this temperature.", "The force constants were fitted to the forces in 70 randomly displaced supercells, with Born charges found by perturbation theory with r²SCAN.", "The strongest bonds set the cubic forces' share, which says little of a loosely held atom.", "The carriers' medians are weighted by the heat that each mode carries, and that of the free path needn't be the product of the other two. These medians follow whichever modes still carry the heat, so more scattering can raise them.", "The carriers' speed along a direction is only its part that way, and the figures that name no direction are of the mean.", "Branches are counted from the lowest at each wavevector.", "The phonons' mesh has 135 wavevectors, and a listed mode's share of the heat is that of all its equivalent wavevectors together. The modes nearest Γ also stand for the longer waves that the mesh misses, so their shares, and those of the lowest frequencies, depend on the mesh.", "Tunnelling between branches is in the conductivity, and is left out of the shares of the heat and of the medians.", "An element's sites are numbered in the order in which the structure lists them.", "Wavevectors q are in the reciprocal axes of the conventional cell.", "The remaining notes are on the crystal's structure and ground state.", "The gap in r²SCAN is typically 20 to 30% too narrow, by our tests."], "structure": {"cell": {"a": 4.842, "b": 13.576, "c": 7.419, "beta": 91.31}, "sites": [["K", "4e", 0.2001, 0.2009, 0.2868], ["Na", "4e", 0.277, 0.5939, 0.9749], ["Si", "4e", 0.1951, 0.0488, 0.7824], ["Si", "4e", 0.2983, 0.6305, 0.5138], ["O", "4e", 0.1297, 0.5694, 0.6683], ["O", "4e", 0.2197, 0.7416, 0.4913], ["O", "4e", 0.2495, 0.0743, 0.5793], ["O", "4e", 0.2518, 0.5695, 0.3213], ["O", "4e", 0.3731, 0.1146, 0.9305]], "relaxed_in": "r²SCAN", "starting_structure": "a measured one from the Crystallography Open Database"}, "values": {"conductivity_W_per_m_K": 2.0, "conductivity_by_axis_W_per_m_K": {"a": 3.3, "b": 1.4, "c": 1.4}, "isotopically_pure_conductivity_W_per_m_K": 2.1, "conductivity_in_100_nm_grains_W_per_m_K": 1.8, "conductivity_by_axis_within_one_100_nm_grain_W_per_m_K": {"a": 3.0, "b": 1.2, "c": 1.2}, "frequency_below_which_heat_is_carried_in_100_nm_grains_cm-1": {"50%": 75, "90%": 606}, "percent_of_heat_by_the_lowest_three_branches_in_100_nm_grains": 42, "lattice_thermal_diffusivity_mm2_per_s": 0.97, "isochoric_heat_capacity_MJ_per_m3_K": 2.12, "heat_carriers": {"median_free_path_nm": 9.6, "median_speed_km_per_s": 2.7, "median_lifetime_ps": 4.1, "percent_of_heat_capacity_that_carries_half_the_heat": 1.4}, "heat_carriers_along_the_best_direction": {"median_speed_km_per_s": 2.4, "median_lifetime_ps": 1.4, "percent_of_heat_capacity_that_carries_half_the_heat": 2.6}, "heat_carriers_along_the_worst_direction": {"median_speed_km_per_s": 2.0, "median_lifetime_ps": 5.1, "percent_of_heat_capacity_that_carries_half_the_heat": 0.36}, "frequency_below_which_heat_is_carried_cm-1": {"50%": 65, "90%": 584}, "percent_of_heat_by_frequency_cm-1": {"0 to 100": 63, "100 to 200": 8, "200 to 300": 3, "300 to 400": 4, "400 to 500": 8, "500 to 600": 5, "600 to 700": 6, "over 700": 3}, "percent_of_heat_by_branch": {"1": 16, "2": 21, "3": 11, "4": 6, "5": 7, "6": 1, "7 to 108": 39}, "modes_that_carry_the_most_heat": [{"branch": 3, "at": "q = (1/9, 0, 0)", "equivalent_wavevectors": 2, "frequency_cm-1": 44, "speed_km_per_s": 5.2, "lifetime_ps": 10, "percent_of_heat": 3.5}, {"branch": 2, "at": "q = (0, 0, 1/5)", "equivalent_wavevectors": 2, "frequency_cm-1": 31, "speed_km_per_s": 3.4, "lifetime_ps": 15, "percent_of_heat": 2.8}, {"branch": 2, "at": "q = (1/9, 0, 0)", "equivalent_wavevectors": 2, "frequency_cm-1": 28, "speed_km_per_s": 3.7, "lifetime_ps": 15, "percent_of_heat": 2.6}, {"branch": 1, "at": "q = (1/9, 1/3, 0)", "equivalent_wavevectors": 4, "frequency_cm-1": 36, "speed_km_per_s": 3.2, "lifetime_ps": 9.9, "percent_of_heat": 2.4}, {"branch": 2, "at": "q = (0, 1/3, 1/5)", "equivalent_wavevectors": 4, "frequency_cm-1": 41, "speed_km_per_s": 3.2, "lifetime_ps": 8.0, "percent_of_heat": 2.2}, {"branch": 2, "at": "q = (1/9, 1/3, 0)", "equivalent_wavevectors": 4, "frequency_cm-1": 39, "speed_km_per_s": 3.2, "lifetime_ps": 7.9, "percent_of_heat": 1.9}, {"branch": 5, "at": "q = (1/9, 1/3, 1/5)", "equivalent_wavevectors": 4, "frequency_cm-1": 77, "speed_km_per_s": 4.2, "lifetime_ps": 4.6, "percent_of_heat": 1.8}, {"branch": 2, "at": "q = (0, 1/3, 0)", "equivalent_wavevectors": 2, "frequency_cm-1": 27, "speed_km_per_s": 3.2, "lifetime_ps": 11, "percent_of_heat": 1.8}], "heat_capacity_weighted_anharmonic_linewidth_percent_of_frequency": 3.0, "cubic_forces_at_classical_thermal_displacements_percent_of_harmonic": 14, "four_phonon_percent_of_heat_carrying_phonons_scattering": 12, "tunnelling_percent_of_conductivity": 19}, "ground_state": {"method": "r²SCAN", "program": "dft", "energy_above_hull_meV_per_atom": 0, "magnetic_order": "none"}, "notes_on_the_results": {"notes": ["The conductivity would be 14% higher without four-phonon scattering, and 1% lower in the relaxation-time approximation.", "Our own correction for the longest sound waves, which phono3py's mesh samples poorly, gives 12% of the conductivity.", "The grains' walls are taken to scatter every phonon. The conductivity in grains includes 0.40 W/(m K) of tunnelling, which was calculated again with the walls' scattering added to the modes' widths. The values by axis within one grain include tunnelling.", "Tunnelling isn't calculated again for the mean values without four-phonon scattering and with one isotope of each element, but is held at 0.40 W/(m K).", "By the fitted force constants, the lowest optical mode at Γ is 52 cm⁻¹, moving the atoms mostly along c, with 43% of its kinetic energy on O (13% on O3 and 12% on O5), 31% on Si (18% on Si1 and 14% on Si2), 13% on Na and 12% on K; and the lowest mode of the waves that double the cell, at q = (0, 1/2, 0), is 34 cm⁻¹, moving the atoms mostly along c, with 41% of its kinetic energy on O, 29% on Si (15% on Si1 and 14% on Si2), 18% on K and 12% on Na. Under 40 cm⁻¹ the fit can be off by tens of cm⁻¹, and can hide a weak instability. A mode can be low because its atoms are heavy, so these shares needn't show which atom is held most loosely.", "A separate calculation of its harmonic spectrum, by frozen waves, found no imaginary mode at its own wavevectors."]}, "run_times": {"this_property": ["Drawing of randomly displaced supercells: 4 s on 4 vCPUs (AMD EPYC).", "r²SCAN single point, 74 runs: from 7 s (108 atoms, 2 k-points) to 45 s (180 atoms, 6 k-points) on 16 vCPUs (AMD EPYC), summing to 19 min.", "r²SCAN DFPT permittivity and Born charges with their ground state (36 atoms, 20 k-points, further k-points of its own for the field's response): 26 s on 16 vCPUs (AMD EPYC).", "phono3py and FourPhonon, phonon Boltzmann transport with three-phonon scattering and randomly sampled four-phonon processes, after a fit of force constants to given forces (36 atoms, 135 three-phonon q-points): 12 min on 16 vCPUs (Intel Xeon).", "Together these used 8.4 vCPU-hours."]}}